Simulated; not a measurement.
{"formula": "Y3Mg3RhPdCu", "space_group": "P-6", "property": "orbital make-up of the electronic states", "method": {"name": "r²SCAN, with Löwdin's projections of the states", "program": "our DFT code", "known_error": "In our tests on 61 crystals, our DFT code and VASP agreed within 0.05 eV on a centre and 1 point on a share nine times in ten, but another choice of orbitals often changes a share by 10 to 60% of itself, and typically moves a centre by 0.1 eV, or by 0.3 for an early metal's d and 0.7 for a metal's p."}, "notes": ["Our DFT code projects the states on free atoms' orbitals, made orthogonal by Löwdin's method, and our own script averages over energy, so counts and shares are approximate.", "A shell's centre is the mean energy of the middle 80% of its filled states, over all its element's atoms, and its marks are the means around their 10% and 90% points. Its count includes its share of the bonds, so a formally empty shell has one too.", "Energies are from the Fermi level, and states are counted down to −12 eV, or −17 for Y 4d. A shell may have gaps between its marks, so its centre is a mean and needn't be a level. Weight in a distant band can pull a mark far out, and the centre too.", "Densities of states are of both spins, and are converged to about 5%, except beside narrow peaks and in dips. Those at the Fermi level are averaged over about 0.1 eV, so beside a steep edge they take in its tail.", "The rest of the states lies in shells that aren't named, such as most elements' outer s, or in no orbital, as between the atoms. Most metals' empty p shells aren't projected on, so their neighbours' counts and shares take in part of that weight.", "The d shell of Y is wide enough to take in part of the neighbours' states, so its weight in the filled states and at the Fermi level can be too high."], "values": {"filled_shells": {"Y 4d": {"electrons_per_atom": 2.2, "centre_eV": -2.0, "lower_mark_eV": -3.9, "upper_mark_eV": -0.2}, "Rh 4d": {"electrons_per_atom": 8.6, "centre_eV": -2.42, "lower_mark_eV": -3.1, "upper_mark_eV": -1.5}, "Pd 4d": {"electrons_per_atom": 9.4, "centre_eV": -3.36, "lower_mark_eV": -3.8, "upper_mark_eV": -2.6}, "Cu 3d": {"electrons_per_atom": 9.8, "centre_eV": -3.26, "lower_mark_eV": -3.6, "upper_mark_eV": -2.9}}, "states_at_the_fermi_level_per_eV_per_atom": 0.75, "mean_states_per_eV_per_atom_in_ranges_from_the_fermi_level": {"−1.5 to 0 eV": 0.49, "−0.3 to 0 eV": 0.63, "0 to 0.3 eV": 0.74, "0 to 1.5 eV": 0.6}, "shares_at_the_fermi_level_percent": {"Y 4d": 58, "Rh 4d": 5, "Pd 4d": 2, "Cu 3d": 2, "the rest": 34}, "states_at_the_fermi_level_per_eV_per_atom_of_its_element": {"Y 4d": 1.31, "Rh 4d": 0.32, "Pd 4d": 0.13, "Cu 3d": 0.1}}, "structure": {"cell": {"a": 7.47, "c": 3.934}, "sites": [["Y", "3j", 0.0762, 0.3222, 0], ["Mg", "3k", 0.4237, 0.3344, 0.5], ["Rh", "1b", 0, 0, 0.5], ["Pd", "1d", "1/3", "2/3", 0.5], ["Cu", "1e", "2/3", "1/3", 0]], "relaxed_in": "r²SCAN", "starting_structure": "a calculated one from the Open Quantum Materials Database"}, "ground_state": {"method": "r²SCAN", "program": "our DFT code", "energy_above_hull_meV_per_atom": 0, "magnetic_order": "none"}, "notes_on_the_results": {"notes": ["Within 1.5 eV of the Fermi level the density of states, per eV and atom and averaged over about 0.1 eV, is highest (0.78) at +0.25 eV. Within 1.5 eV of the Fermi level it is lowest (0.22) at −0.85 eV."]}, "run_times": {"this_property": ["Our DFT code, r²SCAN single point with density of states (9 atoms, 324 k-points, 1,700-point k-mesh for the density of states): 24 s on 16 vCPUs (AMD EPYC)."]}}